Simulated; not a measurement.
{"series": "Loss of a proton from M(I) with 1 × malonate, at a net charge of −1", "what_changes": "the element M", "about": "These values are gathered from the members' own records, and the series may have further members that aren't given here. A pair of members is compared in the methods that have both. The methods disagree on it if two put it in opposite orders, each by more than any stated margin, and it's otherwise too close to tell if one is within that margin. Signs are counted likewise. A percentage is null where the mean size is within the margin. Agreement between methods doesn't show that they're right.", "quantities": [{"quantity": "pKa, with 12 outer waters", "methods_and_checks": ["Single points in def2-TZVPD and SMD water, with any CCSD(T) in a local approximation (DLPNO) and near its basis limit, on B3LYP-D4's structures and vibrations of the lowest forms that a learned potential proposed, at 25 °C. Any CCSD(T) has ωB97M-V's outer waters. All methods share their arrangements, which scatter by about 6 kJ/mol a solute, so small differences between members may be chance. Against 183 pKa values of complexes and oxoacids that were measured, or follow from measured constants, ωB97M-V's values with 12 outer waters were 1.6 powers of ten off on average (26% of their mean size), with a mean error of −0.3. The other methods' average misses were: PBE0-D3(BJ) 2.2, r²SCAN-D4 2.6, CCSD(T) 2.1 (on 81). Between like-charged cases that differ only in the ion or the ligand, the 1548 changes were off by 55% of their measured mean size, and 90% of the 1221 of a power of ten or more had the right sign. Within one oxidation state, the 563 changes were off by 80% of their measured mean size, and 85% of the 362 of a power of ten or more had the right sign. The check of ωB97M-V, whose marks were 2 powers of ten, 50% and 85%, was missed. "], "members": [{"member": "Cu", "note": "[Cu(C₃H₂O₄)(H₂O)₂]⁻ ⇌ [Cu(C₃H₂O₄)(OH)]²⁻ + H₂O + H⁺.", "ωB97M-V": 11.3, "PBE0-D3(BJ)": 8.5, "r²SCAN-D4": 8.2}, {"member": "Ag", "note": "[Ag(C₃H₂O₄)(H₂O)]⁻ ⇌ [Ag(C₃H₂O₄)(OH)]²⁻ + H⁺.", "ωB97M-V": 11.3, "PBE0-D3(BJ)": 11.2, "r²SCAN-D4": 9.2}, {"member": "Au", "note": "[Au(C₃H₃O₄)(OH)]⁻ ⇌ [Au(C₃H₂O₄)(OH)]²⁻ + H⁺.", "ωB97M-V": 2.7, "PBE0-D3(BJ)": 2.7, "r²SCAN-D4": 1.2, "CCSD(T)": 3.2}], "agreement": {"margin": 0.5, "all methods": {"on_each_member's_sign": {"agree": 3, "disagree": 0}, "on_each_pair's_order": {"agree": 2, "disagree": 0, "too_close_to_tell": 1}}, "PBE0-D3(BJ) against ωB97M-V": {"on_each_member's_sign": {"agree": 3, "disagree": 0}, "on_each_pair's_order": {"agree": 2, "disagree": 0, "too_close_to_tell": 1}, "mean_difference": -0.967, "mean_absolute_difference_as_percent_of_the_mean_size": 11.5, "mean_absolute_difference_in_changes_between_members_as_percent_of_their_mean_size": 32.6}, "r²SCAN-D4 against ωB97M-V": {"on_each_member's_sign": {"agree": 3, "disagree": 0}, "on_each_pair's_order": {"agree": 2, "disagree": 0, "too_close_to_tell": 1}, "mean_difference": -2.23, "mean_absolute_difference_as_percent_of_the_mean_size": 26.5, "mean_absolute_difference_in_changes_between_members_as_percent_of_their_mean_size": 18.6}}}, {"quantity": "pKa, with no outer waters", "methods_and_checks": ["Single points in def2-TZVPD and SMD water, with any CCSD(T) in a local approximation (DLPNO) and near its basis limit, on B3LYP-D4's structures and vibrations of the lowest forms that a learned potential proposed, at 25 °C. Each species' form was chosen by ωB97M-V, allowing for outer waters, and so needn't be its lowest without them, or in another method. Against 184 pKa values of complexes and oxoacids that were measured, or follow from measured constants, ωB97M-V's values with no outer waters were 3.7 powers of ten off on average (61% of their mean size), with a mean error of −1.6. The other methods' average misses were: PBE0-D3(BJ) 3.7, r²SCAN-D4 3.6, LC-ωPBE-D3(BJ) 3.8, CCSD(T) 4.3 (on 98). Between like-charged cases that differ only in the ion or the ligand, the 1583 changes were off by 91% of their measured mean size, and 87% of the 1256 of a power of ten or more had the right sign. Within one oxidation state, the 564 changes were off by 118% of their measured mean size, and 85% of the 363 of a power of ten or more had the right sign. The check of ωB97M-V, whose marks were 2 powers of ten, 50% and 85%, was missed. "], "members": [{"member": "Cu", "note": "[Cu(C₃H₂O₄)(H₂O)₂]⁻ ⇌ [Cu(C₃H₂O₄)(OH)]²⁻ + H₂O + H⁺.", "ωB97M-V": 8.8, "PBE0-D3(BJ)": 11.0, "r²SCAN-D4": 9.1, "LC-ωPBE-D3(BJ)": 10.5, "CCSD(T)": 9.3}, {"member": "Ag", "note": "[Ag(C₃H₂O₄)(H₂O)₂]⁻ ⇌ [Ag(C₃H₂O₄)(OH)]²⁻ + H₂O + H⁺.", "ωB97M-V": 11.3, "PBE0-D3(BJ)": 12.5, "r²SCAN-D4": 11.0, "LC-ωPBE-D3(BJ)": 13.0, "CCSD(T)": 11.3}, {"member": "Au", "note": "[Au(C₃H₃O₄)(OH)]⁻ ⇌ [Au(C₃H₂O₄)(OH)]²⁻ + H⁺.", "ωB97M-V": 7.8, "PBE0-D3(BJ)": 11.1, "r²SCAN-D4": 9.9, "LC-ωPBE-D3(BJ)": 10.8, "CCSD(T)": 9.9}], "agreement": {"margin": 0.5, "all methods": {"on_each_member's_sign": {"agree": 3, "disagree": 0}, "on_each_pair's_order": {"agree": 2, "disagree": 1}}, "PBE0-D3(BJ) against ωB97M-V": {"on_each_member's_sign": {"agree": 3, "disagree": 0}, "on_each_pair's_order": {"agree": 2, "disagree": 0, "too_close_to_tell": 1}, "mean_difference": 2.23, "mean_absolute_difference_as_percent_of_the_mean_size": 24.0, "mean_absolute_difference_in_changes_between_members_as_percent_of_their_mean_size": 60.0}, "r²SCAN-D4 against ωB97M-V": {"on_each_member's_sign": {"agree": 3, "disagree": 0}, "on_each_pair's_order": {"agree": 2, "disagree": 1}, "mean_difference": 0.7, "mean_absolute_difference_as_percent_of_the_mean_size": 9.7, "mean_absolute_difference_in_changes_between_members_as_percent_of_their_mean_size": 68.6}, "LC-ωPBE-D3(BJ) against ωB97M-V": {"on_each_member's_sign": {"agree": 3, "disagree": 0}, "on_each_pair's_order": {"agree": 2, "disagree": 0, "too_close_to_tell": 1}, "mean_difference": 2.13, "mean_absolute_difference_as_percent_of_the_mean_size": 22.9, "mean_absolute_difference_in_changes_between_members_as_percent_of_their_mean_size": 37.1}, "CCSD(T) against ωB97M-V": {"on_each_member's_sign": {"agree": 3, "disagree": 0}, "on_each_pair's_order": {"agree": 2, "disagree": 1}, "mean_difference": 0.867, "mean_absolute_difference_as_percent_of_the_mean_size": 9.3, "mean_absolute_difference_in_changes_between_members_as_percent_of_their_mean_size": 60.0}}}]}